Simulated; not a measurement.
{"series": "A molecule breaks one of a surface atom's bonds (the etchant: HF; the proton's relay: none; the surface: Si₀.₅Ge₀.₅(100)-(2×1), with one F on each dimer atom; the site: 6; the atom's end groups at first: F; the kind of bond: one to the solid; the earlier steps' gas: F₂)", "what_changes": "the number of earlier steps on that atom, and where an atom has unlike bonds the one that breaks", "about": "These values are gathered from the members' own records, and the series may have further members that aren't given here. A pair of members is compared in the methods that have both. The methods disagree on it if two put it in opposite orders, each by more than any stated margin, and it's otherwise too close to tell if one is within that margin. Signs are counted likewise. A percentage is null where the mean size is within the margin. Agreement between methods doesn't show that they're right.", "quantities": [{"quantity": "the barrier from the lowest earlier minimum on the surface to the saddle, in eV"}, {"quantity": "the largest rise on the whole way from the reactants to the products, any desorption included, in eV"}, {"quantity": "the saddle's energy from the gas, in eV"}, {"quantity": "the adsorption energy, in eV", "methods_and_checks": [{"for": ["0, (*GeF)(*Si)₂SiF, bond to *GeF (a dimer bond)", "0, (*GeF)(*Si)₂SiF, bond to *Si (a back bond)"], "about": "Plane-wave PAW DFT on slabs in VASP 6.6.1, with no zero-point terms. A learned potential proposed the structures, r²SCAN+rVV10 converged them, and any other method is a single point on those. Where 17 saddles from the same search were set against experiments, mostly for small molecules on silicon and metals, r²SCAN+rVV10's energy from the gas was off by 0.38 eV on average (70% of their mean size), and too low in 16. Against seven measured activation energies of eliminations from silanes, halodisilanes and germanes in the gas, r²SCAN+rVV10 with zero-point terms was off by 0.18 eV on average (8%), and missed our mark on the changes between like reactions (0.28 eV off, or about 100% of their mean size). On those molecules ωB97M-V (7%) and CCSD(T) (5%) met our marks. The highest step of one atom's removal didn't predict the measured activation energies of eight whole etches of Si and SiO₂, and missed our mark. Three of those, all by halogens or their atoms, had a stage for which no path to a stable product was found, and the other five were off by 0.8 eV on average (about 80%). These checks, and any counts of repeated searches, are from calculations in our DFT code, another code. The quickest 26 of 28 steps that were searched afresh in both codes had the same sort of outcome, though in one a search found only a part of the path. Their r²SCAN+rVV10 barriers and other energies differed by a mean 0.018 eV (under 2%), and by at most 0.05 eV but for two reaction energies (0.13 and 0.28 eV), whose searches probably found different products. The other 2 weren't compared. RPBE has no dispersion term, so can put a state that dispersion binds, as it does a large adsorbed molecule, far too high. The methods' agreement is therefore also counted without it. A value “on a cluster” is a hybrid's on the slab, corrected to the named method on a cluster that is cut from it, and so isn't independent of that hybrid's."}, {"for": ["1, (*Si)₂SiF₂, bond to *Si (a back bond)", "2, (*Si)SiF₃, bond to *Si (a back bond)"], "about": "Plane-wave PAW DFT on slabs in VASP 6.6.1, with no zero-point terms. A learned potential proposed the structures, r²SCAN+rVV10 converged them, and any other method is a single point on those. Where 17 saddles from the same search were set against experiments, mostly for small molecules on silicon and metals, r²SCAN+rVV10's energy from the gas was off by 0.38 eV on average (70% of their mean size), and too low in 16. Against seven measured activation energies of eliminations from silanes, halodisilanes and germanes in the gas, r²SCAN+rVV10 with zero-point terms was off by 0.18 eV on average (8%), and missed our mark on the changes between like reactions (0.28 eV off, or about 100% of their mean size). On those molecules ωB97M-V (7%) and CCSD(T) (5%) met our marks. The highest step of one atom's removal didn't predict the measured activation energies of eight whole etches of Si and SiO₂, and missed our mark. Three of those, all by halogens or their atoms, had a stage for which no path to a stable product was found, and the other five were off by 0.8 eV on average (about 80%). These checks, and any counts of repeated searches, are from calculations in our DFT code, another code. The quickest 26 of 28 steps that were searched afresh in both codes had the same sort of outcome, though in one a search found only a part of the path. Their r²SCAN+rVV10 barriers and other energies differed by a mean 0.018 eV (under 2%), and by at most 0.05 eV but for two reaction energies (0.13 and 0.28 eV), whose searches probably found different products. The other 2 weren't compared. RPBE has no dispersion term, so can put a state that dispersion binds, as it does a large adsorbed molecule, far too high. The methods' agreement is therefore also counted without it."}], "agreement": {"margin": 0.03, "all methods but RPBE and ωB97M-V on a cluster": {"on_each_pair's_order": {"agree": 4, "disagree": 0, "too_close_to_tell": 2}}, "all methods": {"on_each_pair's_order": {"agree": 4, "disagree": 0, "too_close_to_tell": 2}}, "HSE06-D3(BJ) against r²SCAN+rVV10": {"on_each_pair's_order": {"agree": 4, "disagree": 0, "too_close_to_tell": 2}, "mean_difference": 0.125, "mean_absolute_difference_as_percent_of_the_mean_size": 22.4}, "rev-vdW-DF2 against r²SCAN+rVV10": {"on_each_pair's_order": {"agree": 4, "disagree": 0, "too_close_to_tell": 2}, "mean_difference": 0.085, "mean_absolute_difference_as_percent_of_the_mean_size": 15.2}, "RPBE against r²SCAN+rVV10": {"on_each_pair's_order": {"agree": 4, "disagree": 0, "too_close_to_tell": 2}, "mean_difference": 0.497, "mean_absolute_difference_as_percent_of_the_mean_size": 89.2}, "ωB97M-V on a cluster against r²SCAN+rVV10": {"on_each_pair's_order": {"agree": 0, "disagree": 0, "too_close_to_tell": 1}, "mean_difference": 0.085, "mean_absolute_difference_as_percent_of_the_mean_size": 14.4}}}, {"quantity": "the reaction energy, in eV", "methods_and_checks": [{"for": ["0, (*GeF)(*Si)₂SiF, bond to *GeF (a dimer bond)", "0, (*GeF)(*Si)₂SiF, bond to *Si (a back bond)"], "about": "Plane-wave PAW DFT on slabs in VASP 6.6.1, with no zero-point terms. A learned potential proposed the structures, r²SCAN+rVV10 converged them, and any other method is a single point on those. Where 17 saddles from the same search were set against experiments, mostly for small molecules on silicon and metals, r²SCAN+rVV10's energy from the gas was off by 0.38 eV on average (70% of their mean size), and too low in 16. Against seven measured activation energies of eliminations from silanes, halodisilanes and germanes in the gas, r²SCAN+rVV10 with zero-point terms was off by 0.18 eV on average (8%), and missed our mark on the changes between like reactions (0.28 eV off, or about 100% of their mean size). On those molecules ωB97M-V (7%) and CCSD(T) (5%) met our marks. The highest step of one atom's removal didn't predict the measured activation energies of eight whole etches of Si and SiO₂, and missed our mark. Three of those, all by halogens or their atoms, had a stage for which no path to a stable product was found, and the other five were off by 0.8 eV on average (about 80%). These checks, and any counts of repeated searches, are from calculations in our DFT code, another code. The quickest 26 of 28 steps that were searched afresh in both codes had the same sort of outcome, though in one a search found only a part of the path. Their r²SCAN+rVV10 barriers and other energies differed by a mean 0.018 eV (under 2%), and by at most 0.05 eV but for two reaction energies (0.13 and 0.28 eV), whose searches probably found different products. The other 2 weren't compared. RPBE has no dispersion term, so can put a state that dispersion binds, as it does a large adsorbed molecule, far too high. The methods' agreement is therefore also counted without it. A value “on a cluster” is a hybrid's on the slab, corrected to the named method on a cluster that is cut from it, and so isn't independent of that hybrid's."}, {"for": ["1, (*Si)₂SiF₂, bond to *Si (a back bond)", "2, (*Si)SiF₃, bond to *Si (a back bond)"], "about": "Plane-wave PAW DFT on slabs in VASP 6.6.1, with no zero-point terms. A learned potential proposed the structures, r²SCAN+rVV10 converged them, and any other method is a single point on those. Where 17 saddles from the same search were set against experiments, mostly for small molecules on silicon and metals, r²SCAN+rVV10's energy from the gas was off by 0.38 eV on average (70% of their mean size), and too low in 16. Against seven measured activation energies of eliminations from silanes, halodisilanes and germanes in the gas, r²SCAN+rVV10 with zero-point terms was off by 0.18 eV on average (8%), and missed our mark on the changes between like reactions (0.28 eV off, or about 100% of their mean size). On those molecules ωB97M-V (7%) and CCSD(T) (5%) met our marks. The highest step of one atom's removal didn't predict the measured activation energies of eight whole etches of Si and SiO₂, and missed our mark. Three of those, all by halogens or their atoms, had a stage for which no path to a stable product was found, and the other five were off by 0.8 eV on average (about 80%). These checks, and any counts of repeated searches, are from calculations in our DFT code, another code. The quickest 26 of 28 steps that were searched afresh in both codes had the same sort of outcome, though in one a search found only a part of the path. Their r²SCAN+rVV10 barriers and other energies differed by a mean 0.018 eV (under 2%), and by at most 0.05 eV but for two reaction energies (0.13 and 0.28 eV), whose searches probably found different products. The other 2 weren't compared. RPBE has no dispersion term, so can put a state that dispersion binds, as it does a large adsorbed molecule, far too high. The methods' agreement is therefore also counted without it."}], "agreement": {"margin": 0.03, "all methods but RPBE and ωB97M-V on a cluster": {"on_each_pair's_order": {"agree": 6, "disagree": 0}}, "all methods": {"on_each_pair's_order": {"agree": 5, "disagree": 1}}, "HSE06-D3(BJ) against r²SCAN+rVV10": {"on_each_pair's_order": {"agree": 6, "disagree": 0}, "mean_difference": 0.21, "mean_absolute_difference_as_percent_of_the_mean_size": 15.4}, "rev-vdW-DF2 against r²SCAN+rVV10": {"on_each_pair's_order": {"agree": 6, "disagree": 0}, "mean_difference": 0.175, "mean_absolute_difference_as_percent_of_the_mean_size": 12.9}, "RPBE against r²SCAN+rVV10": {"on_each_pair's_order": {"agree": 5, "disagree": 1}, "mean_difference": 0.335, "mean_absolute_difference_as_percent_of_the_mean_size": 44.9}, "ωB97M-V on a cluster against r²SCAN+rVV10": {"on_each_pair's_order": {"agree": 1, "disagree": 0}, "mean_difference": 0.02, "mean_absolute_difference_as_percent_of_the_mean_size": 1.5}}}]}